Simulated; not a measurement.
{"formula": "CuGaS2", "space_group": "I-42d", "property": "Seebeck coefficient against doping and temperature", "of": {"carriers": "holes"}, "method": {"name": "Boltzmann equation at a constant relaxation time, on HSE06's bands with spin–orbit coupling, as our own script fitted them to its levels and r²SCAN's", "program": "The DFT code and BoltzTraP2 26.3.1", "known_error": "In our only tests with gaps over 1 eV in r²SCAN, on three oxides and TiCoSb, whose gaps reach 2.2 eV, it fell short of all 14 measured coefficients, typically by a third."}, "notes": ["BoltzTraP2 interpolated the bands from 168 k-points that symmetry leaves distinct, and misses further points near the edges by about 2 meV.", "Each mass is that of one parabolic band with as many holes and the same conductivity or Seebeck coefficient.", "The values without an axis are for grains of all orientations side by side.", "While one sign of carrier conducts, the coefficient depends on how the relaxation time changes with energy, and not on its length. The second set of values has scattering in proportion to the density of states, which in doped crystals missed measurements by more, nearly always falling short, and sometimes had the wrong sign.", "Doping only moves the Fermi level in the static crystal's bands, which is crude at 10²¹ per cm³. Phonon drag and polarons are left out, and whether the crystal can be so doped or so heated isn't calculated.", "The remaining notes are on the crystal's structure and ground state.", "r²SCAN puts Cu's and Ag's filled d levels too high, so such a compound's gap is typically 0.6 to 1.1 eV too narrow, and can close."], "caution": "Some of these results are doubtful; see the notes after them.", "values": {"net_doping_per_cm3": [1e+18, 1e+19, 1e+20, 1e+21], "seebeck_coefficient_microvolt_per_K": {"300 K": [514, 324, 173, 71], "600 K": [666, 469, 282, 127], "900 K": [738, 540, 345, 168]}, "seebeck_coefficient_with_scattering_by_density_of_states_microvolt_per_K": {"300 K": [393, 206, 76, 36], "600 K": [539, 343, 170, 65], "900 K": [624, 427, 239, 93]}, "seebeck_coefficient_by_axis_microvolt_per_K": {"a": {"300 K": [529, 337, 178, 71], "600 K": [671, 474, 285, 127], "900 K": [739, 541, 346, 167]}, "c": {"300 K": [492, 304, 165, 70], "600 K": [657, 461, 277, 127], "900 K": [735, 537, 344, 170]}}, "conductivity_over_relaxation_time_1e18_per_ohm_m_s": {"300 K": [0.034, 0.34, 3.1, 29], "600 K": [0.03, 0.3, 3.0, 28], "900 K": [0.028, 0.28, 2.7, 26]}, "conductivity_over_relaxation_time_by_axis_1e18_per_ohm_m_s": {"a": {"300 K": [0.031, 0.31, 3.0, 29], "600 K": [0.029, 0.29, 2.9, 28], "900 K": [0.027, 0.27, 2.7, 25]}, "c": {"300 K": [0.041, 0.39, 3.3, 29], "600 K": [0.032, 0.32, 3.1, 28], "900 K": [0.028, 0.28, 2.8, 26]}}, "fermi_level_below_the_valence_band_top_eV": {"300 K": [-0.08, -0.02, 0.06, 0.21], "600 K": [-0.24, -0.12, 0.01, 0.19], "900 K": [-0.43, -0.25, -0.06, 0.16]}, "conductivity_mass_in_electron_masses": {"300 K": [0.82, 0.84, 0.91, 0.97], "600 K": [0.93, 0.93, 0.95, 1.0], "900 K": [1.0, 1.0, 1.0, 1.1]}, "seebeck_mass_in_electron_masses": {"300 K": [1.2, 1.2, 1.6, 2.4], "600 K": [1.9, 1.9, 2.1, 2.4], "900 K": [2.2, 2.2, 2.3, 2.4]}, "highest_power_factor_over_relaxation_time_1e10_W_per_m_K2_s": {"300 K": 15, "600 K": 45, "900 K": 73}, "doping_at_that_power_factor_per_cm3": {"300 K": 6e+20, "600 K": 1e+21, "900 K": 1e+21}, "seebeck_coefficient_at_that_power_factor_microvolt_per_K": {"300 K": 90, "600 K": 127, "900 K": 168}, "with_a_coefficient_of_at_least_100_microvolt_per_K": {"highest_power_factor_over_relaxation_time_1e10_W_per_m_K2_s": {"300 K": 15}, "doping_at_that_power_factor_per_cm3": {"300 K": 5e+20}, "seebeck_coefficient_at_that_power_factor_microvolt_per_K": {"300 K": 101}}, "gap_of_these_bands_eV": 2.15}, "structure": {"cell": {"a": 5.319, "c": 10.513}, "sites": [["Cu", "4a", 0, 0, 0], ["Ga", "4b", 0, 0, 0.5], ["S", "8d", 0.2501, 0.25, 0.125]], "relaxed_in": "r²SCAN", "starting_structure": "a measured one from the Crystallography Open Database"}, "ground_state": {"method": "r²SCAN", "program": "dft", "energy_above_hull_meV_per_atom": 0, "magnetic_order": "none"}, "notes_on_the_results": {"notes": ["The bands are r²SCAN's, corrected by a fit to HSE06's own levels at 45 k-points. Near the edges the fit misses a point that is left out of it by about 2 meV, on average.", "The bands have a gap of 2.15 eV, against a gap of 1.24 eV in r²SCAN with spin–orbit coupling.", "Within 0.3 eV of their top, the valence bands have maxima at Γ (one valley) and at Γ (one valley, shared by 2 bands, 0.11 eV lower).", "The highest power factor is sought among the dopings of 10¹⁷ to 10²¹ per cm³ that give the coefficient the carriers' own sign, and leave the Fermi level within 0.5 eV of the gap. At 600 and 900 K it is still rising at one of those limits. At 300 K its coefficient is under 100 μV/K in size, so the carriers' own conduction of heat would leave a poor thermoelectric."]}, "run_times": {"this_property": ["r²SCAN+SOC single point with band energies, 4 runs (8 atoms, 75 k-points): from 22 s (bands at 30 k-points) to 30 s (bands at 78 k-points) on 16 vCPUs, summing to 1.7 min.", "r²SCAN+SOC single point with band energies, 2 runs (8 atoms, 75 k-points): 27 s (bands at 8 k-points) and 57 s (bands at 3 k-points) on 4 vCPUs (Intel Xeon).", "Gaussian-process model of a hybrid's correction to the bands, 3 runs: 2 s each on 4 vCPUs (AMD EPYC), summing to 6 s.", "HSE06+SOC single point with band energies, 2 runs (8 atoms, 32 k-points, light settings): 3.5 min (bands at 16 k-points) and 7.3 min (bands at 21 k-points) on 16 vCPUs.", "BoltzTraP2, band interpolation and Boltzmann transport (8 atoms, 12 bands, 168 irreducible k-points): 14 s on 4 vCPUs (AMD EPYC).", "BoltzTraP2, band interpolation and search for valleys (8 atoms, 12 bands, 168 irreducible k-points): 14 s on 4 vCPUs (AMD EPYC).", "Together these used 3.5 vCPU-hours."]}}